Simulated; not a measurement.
{"formula": "W2Ga5", "space_group": "P4/mbm", "property": "surface energy and work function", "of": {"face": "(2 0 1)", "terminations": ["Ga, with WGa at 0.30 Å beneath it as cut", "WGa, with Ga at 0.63 Å beneath it as cut"]}, "method": {"name": "r²SCAN on a slab", "program": "dft", "known_error": "In our r²SCAN tests, work functions were 0.2 eV too low on average and up to 0.7 (37 faces of 16 crystals), and five elements' mean surface energies within 21% of measurement; compounds' are untested."}, "notes": ["The surface stress is rough: in our test on one face of a metal, it went from 0.8 to 1.9 N/m with the mesh and the thickness.", "The cut breaks 20.9 W–Ga (2.67 to 2.77 Å), 18.8 Ga–Ga (2.67 to 2.78 Å) and 4.2 W–W (2.71 Å) bonds per nm², for the two new faces together.", "The slab's two sides differ, so its energy and stress are their means, and any pair of numbers is in the order of the terminations.", "The slab is bare and stoichiometric. A learned potential (PET-OMat) chose its cut and starting positions, from which r²SCAN relaxed it, with its middle held. A reconstruction may have been missed, and no other thickness was tried.", "The values leave out spin–orbit coupling."], "caution": "Some of these results are doubtful; see the notes after them.", "values": {"mean_surface_energy_J_per_m2": 1.25, "work_function_eV": [4.41, 4.41], "mean_tensile_surface_stress_averaged_over_directions_N_per_m": 3.0, "outer_atoms_move_out_from_slab_middle_A": [{"Ga": -0.06}, {"W": -0.15, "Ga": 0.1}]}, "structure": {"cell": {"a": 9.075, "c": 2.706}, "sites": [["W", "4g", 0.1794, 0.6794, 0], ["Ga", "2c", 0, 0.5, 0.5], ["Ga", "8j", 0.0583, 0.1993, 0.5]], "relaxed_in": "r²SCAN", "starting_structure": "a calculated one from the Materials Project", "slab": {"atoms": 70, "thickness_A": 11.6, "surface_cell": {"a": 9.07, "b": 10.57, "gamma": 90.0}}}, "ground_state": {"method": "r²SCAN", "program": "dft", "energy_above_hull_meV_per_atom": 125, "magnetic_order": "none"}, "notes_on_the_results": {"notes": ["Relaxing forms new Ga–Ga bonds of 2.89 Å in place of severed ones.", "It moves Ga atoms by up to 1.7 Å, so the values are of a face that has rearranged, and may no longer end as it was cut.", "Another cut of this face gives 1.29 J/m²."]}, "run_times": {"this_property": ["The learned potential PET-OMat, first guess at the structure, which DFT may not use (14 atoms): 7 s on 4 vCPUs (AMD EPYC).", "The learned potential PET-OMat, screening and relaxations of candidate slabs, 4 runs (at most 112 atoms): from 62 s (1 face) to 4.8 min (9 faces) on 16 vCPUs (AMD EPYC), summing to 9.2 min.", "r²SCAN relaxation in a fixed cell, 7 runs (cell with vacuum): from 21 s (28 atoms, 42 k-points, 7 steps) to 3.0 min (56 atoms, 28 k-points, 7 steps) on 16 vCPUs (AMD EPYC), summing to 12 min.", "r²SCAN single point, 11 runs: from 18 s (14 atoms, 960 k-points) to 3.0 min (70 atoms, 36 k-points, cell with vacuum) on 16 vCPUs (AMD EPYC), summing to 12 min.", "Together these used 8.8 vCPU-hours.", "These runs were for 7 cuts of its faces together."]}}